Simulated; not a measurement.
{"formula": "Cs4Mg3H10", "space_group": "Cmce", "property": "point defect", "of": {"defect": "interstitial Cu"}, "method": {"name": "r²SCAN supercell at one k-point, searched from several starting structures in PBEsol, corrected for its size, and set against HSE06's band edges", "program": "VASP 6.6.1, with our DFT code for the band edges and the permittivity, and pydefect 0.10.1 for the correction", "known_error": "Twenty-nine levels of Ti to Cu, nearly all in tetrahedral semiconductors, were 0.2 eV from measured ones on average, but both in gaps of over 3.5 eV were 0.8 too high; formation energies were 0.5 eV off for Schottky and Frenkel pairs, nearly all in halides, and a like calculation of neutral oxygen vacancies was 0.8 eV off."}, "notes": ["Charges from +3 to −1 were calculated, in a supercell of 102 atoms whose images lie 11.9 Å apart. There, at one mean-value k-point, away from Γ, VASP relaxed twelve defect structures with PBEsol, and then, with r²SCAN, the best at each charge that the defect held. A relaxation stops, often at its first step in the second functional, once it is predicted to gain under 4 meV more in the first or 8 meV in the second, and that gain is counted. One that runs out of steps may have up to 50 meV left. The size correction (after Kumagai and Oba) uses a static permittivity of 7.1 to 9.8 by axis.", "Where Cu has a partly filled d or f shell, its levels are less sure, since r²SCAN misplaces such a shell.", "The remaining notes are on the crystal's structure and ground state.", "The measured crystal that matches it was made under high pressure, and may be only metastable at normal pressure.", "The gap in r²SCAN is typically 20 to 30% too narrow, by our tests."], "caution": "Some of these results are doubtful; see the notes after them.", "structure": {"cell": {"a": 6.236, "b": 14.729, "c": 13.708}, "sites": [["Cs", "8f", 0, 0.0464, 0.3609], ["Cs", "8f", 0, 0.2459, 0.1056], ["Mg", "4a", 0, 0, 0], ["Mg", "8f", 0, 0.1168, 0.8441], ["H", "8e", 0.25, 0.3918, 0.25], ["H", "8f", 0, 0.0235, 0.1416], ["H", "8f", 0, 0.2553, 0.3535], ["H", "16g", 0.2056, 0.0945, 0.9603]], "relaxed_in": "r²SCAN", "starting_structure": "a measured one, of the deuterated compound, from the Crystallography Open Database"}, "values": {"host_band_gap_eV": 4.27, "stable_charges": [3, 2, 1, 0, -1], "further_charges_may_be_stable": true, "transition_levels": [{"charges": "+3/+2", "above_valence_band_eV": 0.69, "below_conduction_band_eV": 3.58}, {"charges": "+2/+1", "above_valence_band_eV": 1.15, "below_conduction_band_eV": 3.12}, {"charges": "+1/0", "above_valence_band_eV": 3.14, "below_conduction_band_eV": 1.13}, {"charges": "0/-1", "above_valence_band_eV": 3.55, "below_conduction_band_eV": 0.72}], "formation_energy_with_fermi_level_at_valence_band_top_eV": {"+3": -2.47, "+2": -1.78, "+1": -0.62, "0": 2.52, "-1": 6.07}, "formation_energy_with_fermi_level_in_mid_gap_eV": 1.51, "growth_for_these_energies": {"chemical_potentials_from_elements_at_0_K_eV": {"Cu": -0.28}, "in_equilibrium_with": ["elemental Cs", "elemental Mg", "solid Mg₂Cu from the Materials Project"]}, "unpaired_electrons": {"+3": 0, "+2": 1, "+1": 0, "0": 1, "-1": 0}, "capture_of_a_carrier": {"charge_before": 2, "captures": "electron", "zero_phonon_line_eV": 3.12, "relaxation_energy_eV": 1.36, "mean_phonon_energy_meV": null, "huang_rhys_factor": null, "classical_barrier_to_nonradiative_capture_eV": null, "emission_peak_if_radiative_eV": 1.75, "emission_width_at_300_K_eV": 0.84}}, "ground_state": {"method": "r²SCAN", "program": "our DFT code", "energy_above_hull_meV_per_atom": 0, "magnetic_order": "none"}, "notes_on_the_results": {"notes": ["Aligned by the mean electrostatic potential, HSE06's valence-band top lies 0.42 eV below r²SCAN's, and its conduction-band bottom 0.11 eV above r²SCAN's, whose gap is 3.75 eV with the supercell's settings. Unless it is said below, a deep level stays put while those edges move, so its depth changes by that edge's shift.", "At a charge of +1, it has 3 H at 1.65 Å, and one H atom has moved 0.7 Å towards it. At a charge of 0, with one unpaired electron and 54% of the atoms' spin on one Cu, it has 2 H at 1.60 Å. At a charge of +2, with one unpaired electron and 54% of the atoms' spin on one Cu, it has 4 H at 1.57 to 1.64 Å, and one H atom has moved 2.7 Å towards it. At a charge of +3, it has 4 H at 1.53 to 1.59 Å, and one H atom has moved 3.3 Å towards it. At a charge of −1, it has 2 H at 1.67 Å, and one H atom has moved 1.2 Å away from it.", "By these energies the crystal can't form from H₂ at 1000 K and 1 bar (−0.71 eV for H), so the growth that needs the least of that gas is taken, whether or not it is the best. From its element at 0 K, whatever else that would form, it costs 0.28 eV less.", "At a charge of +2 the defect can capture an electron from the conduction-band bottom, which frees 3.12 eV. The atoms then rearrange, by 34.4 amu^½ Å in mass-weighted distance, and give 1.36 eV to phonons, so the emission peaks at 1.75 eV. Of that relaxation, 0.28 eV is the correction for the cell's size, mostly for the ions' polarisation beyond it. The motion and its forces are only those within the cell. An atom moves by 1.5 Å or more, so that distance is too long if a like site lies nearer. By the forces that set off that motion, the phonons' mean energy is 86 meV, and so the Huang–Rhys factor is 16. That makes the band 0.81 eV wide at half its height in the cold, and 0.84 eV at 300 K. The two states' parabolas cross 0.56 eV up, which is the classical barrier to capture without light. Any error in HSE06's gap passes into these energies. One pair of parabolas doesn't describe so long a move, so the phonons' energy, the Huang–Rhys factor and the barrier can't be trusted. This isn't the light of a transition within Cu's own d or f shells, which wasn't calculated. In our tests in GaN, this method's emission peaks were 0.15 to 0.9 eV too low.", "With the Fermi level less than 0.89 eV above the valence-band top its energy is below zero, so it would form until it had pushed the Fermi level back.", "The size correction reaches 1.9 eV, so the energy at a charge of +3 is less sure. No charge more positive than +3 was calculated, though it may reach one, so a level may be missing, and the formation energy too high. Each charge's spin was chosen at a k-point that splits degenerate levels, and in PBEsol unless another came close there, so a higher one may be the true one. Only its likeliest places were calculated, so a lower one may have been missed. Only the nearest neighbours are listed, so longer bonds may be left out. HSE06 often makes so wide a gap too narrow, by a few tenths of an eV or, in the widest, by over 2 eV, so levels may lie further from one edge or both than is given, and one just inside the true gap may be missed. The edges' error also passes into the formation energies of charged states, and of those with a shallow or localised carrier."]}, "run_times": {"this_property": ["Our DFT code, r²SCAN single point (34 atoms, 16 k-points): 19 s on 4 vCPUs (Intel Xeon).", "Our DFT code, HSE06 single point with band energies (34 atoms, 12 k-points, bands at 2 k-points): 2.5 min on 16 vCPUs (AMD EPYC).", "Our DFT code, r²SCAN single point with band energies (34 atoms, 40 k-points, bands at 4 k-points): 7 s on 16 vCPUs (AMD EPYC).", "Our DFT code, r²SCAN DFPT Γ-point phonons, permittivity and Born charges with their ground state (34 atoms, 16 k-points, further k-points of its own for the field's response): 74 s on 16 vCPUs (AMD EPYC).", "pydefect, finite-size charge corrections, 16 runs: 2 to 3 s each on 4 vCPUs, summing to 37 s.", "Its runs, timed or not, include those on the perfect crystal, and any on an element, but not those behind its hull of competing phases."]}}